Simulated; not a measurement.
{"material": "amorphous SiO₂/largely crystalline HfO₂ with an oxide layer of 75% Ti and 25% Eu", "family": "dipole layers between amorphous silica and largely crystalline hafnia", "design": {"dopant": "Eu", "codopant": "Ti", "share": 75}, "added_cations_1e14_per_cm2": {"Eu": 1.81, "Ti": 5.44}, "method": "Learned potentials made this structure. NEP89 quenched the two films, and PET-MAD relaxed them, and then, with every mass set to 25 u, melted the middle of the stack at 5000 K, held it at 3200 K for 4.5 ps, cooled it to 1400 K in 9 ps and then to 100 K, and relaxed it. r²SCAN in VASP at 420 eV (PAW, Γ point, dipole correction) then relaxed it for up to 12 steps, towards 0.12 eV/Å. Atoms tagged 0 stayed where the potentials put them, and those tagged 2 moved as one body. A threshold shift is the vacuum step of a blank, which is the same stack with a layer of HfO₂, less this stack's. The learned potential is poor for open 4f shells, so it melted Y in place of Eu, and only the DFT relaxation tells the two apart. There Eu is trivalent, with its 4f electrons held in the core, so their levels are left out of the gap. Our DFT code has no PAW file of Eu, Gd or Yb with 4f in the core, so VASP calculated these cells. The undoped ones are our DFT code's.", "check_against_measurements": "This method missed its check: for six elements, differences between mean shifts were 0.32 V off, where 0.25 was allowed and predicting no change gives 0.44. That supports a large change's direction, and not its size. The other quantities are unchecked. No measured shift was compared for Eu. Measured with Ti alone, in other stacks: about +0.25 V for 1 nm of its oxide (Maeng et al., Applied Physics Letters 96, 082905, 2010).", "limits": "There is no silicon channel, gate metal or fixed charge, and the layer was put at the interface by hand. The potentials have no explicit long-range electrostatics. PET-MAD's energies favour large dipoles more than r²SCAN's do, so it probably exaggerates differences between layers. The slab's free faces can set its gap. The melt's height is fixed by an assumed volume for each oxide, which the added thickness mostly repeats.", "note": "This is one small glass. Its step scatters from glass to glass by 0.6 to 1.2 V, depending on the layer, so only the mean of many is a prediction. A state's shares are of its weight inside VASP's PAW spheres, and another division would give other shares.", "zero_of_the_shifts": "The blank only adds HfO₂ to HfO₂, which should shift nothing, yet its vacuum step lies 0.26 ± 0.05 V from that of the stack with no layer, for an unknown cause. So the zero of these shifts is unsure by about that much, and those from the blank were mostly more negative than the measured ones. This layer's mean shift is negative from the blank and positive from the stack with no layer, so the calculation doesn't show which way it moves a threshold.", "threshold_shift_of_all_cells_V": {"mean": -0.197, "standard_error": 0.057, "cells": 125, "mean_from_the_stack_with_no_layer": 0.061}, "r2SCAN": {"vacuum_step_hafnia_less_silica_eV": -0.537, "slab_gap_eV": 2.696, "highest_filled_state_shares": {"O": 0.92, "Si": 0.0, "Hf": 0.08, "Eu": 0.0, "Ti": 0.0}, "lowest_empty_state_shares": {"O": 0.08, "Si": 0.0, "Hf": 0.02, "Eu": 0.0, "Ti": 0.9}, "threshold_shift_V": -0.858, "largest_force_left_eV_per_angstrom": 0.086, "dopants": {"Eu": {"effective_coordination_number": 4.52, "oxygen_bond_angstrom": 2.27, "share_of_its_oxygens_on_Si": 0.55, "share_of_its_oxygens_on_Hf": 0.09}, "Ti": {"effective_coordination_number": 4.49, "oxygen_bond_angstrom": 1.884, "share_of_its_oxygens_on_Si": 0.39, "share_of_its_oxygens_on_Hf": 0.39}}, "Si_O_Si_bridges": 43, "oxygens_on_one_Si": 10, "O_O_bonds": 0}, "structure_from_the_learned_potentials": {"cell_angstrom": [10.5, 10.5, 29.0], "elements": "O O Si O Si O O O O O Si Si O O O O O O O Si O O Si O O O O O Si O O O O Si O Si O Si O O Si O O O Si O O O Si O Si Si Si Si Si O O O O O O O O O Si Si Si Si O Si O Si O O O Hf O O O O O O O Hf Hf O O O O O Hf Hf O O O O O O Hf Hf O O Hf O Hf O O Hf Hf O Hf Hf O O Hf O Hf O O Hf O O O O O O Hf O Hf O O Hf O O O Hf O Hf Hf O O Hf Hf O O O Eu Eu O O O Ti O O O O Ti O O O Ti Ti Ti O O Ti O", "tags": "11101100100001111100010011001010101110101001101101000000001100000111111121221212111222211121221111211111122112211222122221212222112211121122211211111111111111111111111", "positions_angstrom": [[3.011, 4.075, 14.084], [10.253, 4.612, 9.505], [1.434, 0.645, 9.321], [2.556, 7.418, 8.669], [3.74, 5.49, 14.547], [5.342, 2.873, 15.072], [2.048, 0.667, 7.842], [3.734, 3.728, 5.908], [1.322, 9.596, 9.802], [0.396, 8.59, 7.624], [4.088, 7.032, 8.318], [5.14, 9.681, 6.789], [4.251, 5.845, 7.231], [1.863, 3.414, 11.829], [2.548, 10.113, 12.454], [7.131, 3.901, 12.413], [0.139, 7.267, 9.794], [0.874, 5.732, 11.692], [7.866, 5.01, 7.519], [4.957, 4.532, 6.593], [5.914, 10.472, 7.991], [8.262, 0.014, 9.192], [1.022, 4.642, 8.482], [4.654, 8.32, 7.528], [4.9, 10.494, 11.438], [6.516, 8.937, 10.217], [7.579, 8.41, 7.82], [7.849, 2.363, 8.259], [2.492, 2.814, 13.211], [9.134, 9.117, 5.747], [5.348, 2.774, 17.719], [1.551, 3.405, 7.57], [7.032, 4.328, 9.859], [1.189, 8.236, 8.972], [10.044, 0.157, 12.365], [10.186, 5.909, 10.53], [3.998, 7.808, 12.0], [7.139, 3.821, 8.339], [3.665, 5.295, 11.609], [9.204, 5.132, 5.376], [2.187, 4.836, 11.171], [6.347, 9.361, 5.714], [3.873, 10.435, 6.116], [2.232, 4.888, 9.544], [6.264, 9.603, 11.675], [7.524, 7.031, 5.633], [6.238, 6.193, 11.653], [10.486, 1.409, 9.178], [2.306, 0.413, 6.258], [2.6, 1.197, 10.344], [7.704, 5.474, 5.971], [7.001, 9.549, 8.814], [0.225, 5.644, 5.764], [2.143, 3.384, 6.028], [7.676, 8.526, 6.194], [5.615, 3.677, 7.809], [6.231, 4.824, 5.564], [2.024, 1.841, 5.525], [4.82, 6.682, 9.678], [8.734, 2.004, 10.917], [0.423, 7.21, 5.308], [0.58, 5.734, 7.358], [1.295, 9.807, 5.592], [1.266, 4.502, 5.199], [0.193, 8.676, 6.032], [4.681, 6.537, 11.288], [7.321, 5.008, 11.287], [8.846, 1.508, 9.35], [8.74, 5.826, 11.19], [8.741, 1.045, 12.258], [7.234, 0.379, 12.051], [3.44, 0.652, 11.636], [9.159, 6.896, 21.966], [2.111, 2.837, 18.399], [7.409, 9.649, 23.74], [5.662, 8.36, 23.36], [5.476, 0.111, 17.987], [2.163, 4.376, 21.776], [0.603, 7.388, 16.274], [3.913, 1.966, 23.799], [7.329, 2.902, 19.39], [3.616, 8.17, 16.801], [2.282, 5.713, 18.059], [9.165, 3.118, 23.364], [0.411, 0.532, 22.266], [5.667, 4.368, 21.779], [0.415, 1.966, 23.793], [4.063, 3.027, 19.985], [10.105, 10.386, 15.184], [7.22, 5.624, 20.155], [9.16, 8.361, 23.358], [9.027, 9.614, 19.589], [3.906, 9.651, 23.734], [7.41, 7.209, 23.786], [6.966, 0.11, 15.712], [2.658, 6.676, 14.236], [3.903, 0.341, 20.117], [7.33, 8.324, 19.962], [7.411, 5.777, 22.26], [5.548, 9.12, 16.16], [7.299, 0.329, 20.022], [9.316, 7.808, 18.676], [5.606, 9.351, 19.661], [0.61, 5.519, 19.997], [2.204, 9.588, 19.72], [3.908, 7.211, 23.786], [3.911, 4.406, 23.732], [2.32, 4.368, 19.647], [7.177, 1.395, 18.177], [0.406, 9.652, 23.731], [3.909, 5.78, 22.26], [7.506, 6.767, 18.62], [5.88, 7.971, 17.992], [7.415, 1.964, 23.801], [3.912, 0.532, 22.272], [0.413, 4.407, 23.727], [4.086, 6.675, 18.176], [5.665, 9.619, 21.781], [2.162, 6.899, 21.962], [5.665, 3.115, 23.367], [2.164, 1.647, 21.978], [6.558, 8.55, 12.822], [5.661, 6.893, 21.97], [1.329, 8.232, 18.617], [2.158, 9.622, 21.776], [9.163, 4.372, 21.777], [2.164, 3.118, 23.362], [5.664, 1.644, 21.985], [3.705, 1.694, 18.513], [5.201, 5.833, 13.959], [9.162, 1.647, 21.98], [7.412, 0.53, 22.273], [0.362, 10.45, 20.11], [6.743, 7.723, 15.57], [9.032, 5.457, 17.757], [2.16, 8.363, 23.355], [3.878, 8.247, 19.601], [5.813, 4.096, 19.699], [0.41, 5.782, 22.254], [7.416, 4.405, 23.735], [9.155, 9.622, 21.78], [0.329, 6.495, 18.198], [1.821, 8.992, 16.652], [0.411, 7.211, 23.782], [3.989, 5.584, 20.021], [5.787, 5.4, 18.065], [0.173, 6.586, 14.22], [6.149, 2.288, 13.241], [2.44, 0.058, 17.933], [1.499, 1.734, 13.815], [0.998, 8.486, 13.406], [8.612, 0.826, 15.528], [7.193, 4.742, 15.767], [4.523, 9.019, 14.448], [8.426, 2.375, 16.628], [3.844, 1.978, 12.594], [5.564, 4.099, 16.306], [2.25, 9.873, 14.994], [8.493, 6.65, 13.8], [8.713, 0.103, 17.867], [6.797, 7.017, 13.878], [0.873, 10.365, 13.711], [3.06, 8.495, 13.511], [8.392, 1.678, 13.767], [4.085, 5.282, 16.159], [8.836, 4.255, 16.334], [10.132, 4.664, 15.279]]}, "structure_after_r2SCAN": {"cell_angstrom": [10.5, 10.5, 29.0], "elements": "O O Si O Si O O O O O Si Si O O O O O O O Si O O Si O O O O O Si O O O O Si O Si O Si O O Si O O O Si O O O Si O Si Si Si Si Si O O O O O O O O O Si Si Si Si O Si O Si O O O Hf O O O O O O O Hf Hf O O O O O Hf Hf O O O O O O Hf Hf O O Hf O Hf O O Hf Hf O Hf Hf O O Hf O Hf O O Hf O O O O O O Hf O Hf O O Hf O O O Hf O Hf Hf O O Hf Hf O O O Eu Eu O O O Ti O O O O Ti O O O Ti Ti Ti O O Ti O", "tags": "11101100100001111100010011001010101110101001101101000000001100000111111121221212111222211121221111211111122112211222122221212222112211121122211211111111111111111111111", "positions_angstrom": [[2.836, 4.129, 14.083], [10.237, 4.612, 9.493], [1.414, 0.65, 9.313], [2.556, 7.418, 8.669], [3.613, 5.519, 14.54], [5.132, 2.915, 15.059], [2.048, 0.667, 7.842], [3.734, 3.728, 5.908], [1.323, 9.6, 9.796], [0.396, 8.59, 7.624], [4.088, 7.032, 8.318], [5.14, 9.681, 6.789], [4.251, 5.845, 7.231], [1.758, 3.427, 11.823], [2.471, 10.157, 12.456], [7.105, 3.925, 12.426], [0.124, 7.27, 9.775], [0.83, 5.756, 11.679], [7.866, 5.01, 7.519], [4.957, 4.532, 6.593], [5.914, 10.472, 7.991], [8.255, 0.012, 9.206], [1.022, 4.642, 8.482], [4.654, 8.32, 7.528], [4.851, 10.573, 11.475], [6.442, 8.968, 10.203], [7.579, 8.41, 7.82], [7.849, 2.363, 8.259], [2.362, 2.843, 13.224], [9.134, 9.117, 5.747], [5.176, 2.737, 17.695], [1.551, 3.405, 7.57], [7.018, 4.335, 9.86], [1.189, 8.236, 8.972], [9.982, 0.17, 12.347], [10.148, 5.918, 10.508], [3.93, 7.829, 11.973], [7.139, 3.821, 8.339], [3.614, 5.296, 11.623], [9.204, 5.132, 5.376], [2.136, 4.845, 11.181], [6.347, 9.361, 5.714], [3.873, 10.435, 6.116], [2.214, 4.89, 9.554], [6.199, 9.642, 11.661], [7.524, 7.031, 5.633], [6.188, 6.205, 11.665], [10.467, 1.406, 9.161], [2.306, 0.413, 6.258], [2.561, 1.23, 10.335], [7.704, 5.474, 5.971], [7.001, 9.549, 8.814], [0.225, 5.644, 5.764], [2.143, 3.384, 6.028], [7.676, 8.526, 6.194], [5.615, 3.677, 7.809], [6.231, 4.824, 5.564], [2.024, 1.841, 5.525], [4.797, 6.666, 9.685], [8.714, 2.031, 10.913], [0.423, 7.21, 5.308], [0.58, 5.734, 7.358], [1.295, 9.807, 5.592], [1.266, 4.502, 5.199], [0.193, 8.676, 6.032], [4.626, 6.546, 11.296], [7.284, 5.028, 11.293], [8.832, 1.511, 9.356], [8.705, 5.848, 11.175], [8.686, 1.072, 12.258], [7.207, 0.387, 12.002], [3.369, 0.694, 11.646], [8.978, 6.86, 21.921], [1.947, 2.819, 18.368], [7.229, 9.613, 23.695], [5.481, 8.324, 23.315], [5.315, 0.084, 17.953], [1.983, 4.34, 21.731], [0.458, 7.381, 16.256], [3.732, 1.93, 23.754], [7.137, 2.882, 19.364], [3.475, 8.157, 16.783], [2.122, 5.696, 18.033], [8.985, 3.082, 23.319], [0.23, 0.496, 22.221], [5.486, 4.332, 21.734], [0.234, 1.93, 23.748], [3.888, 3.006, 19.944], [9.992, 10.375, 15.18], [7.045, 5.595, 20.122], [8.979, 8.325, 23.314], [8.847, 9.592, 19.562], [3.726, 9.615, 23.689], [7.23, 7.173, 23.742], [6.799, 0.126, 15.664], [2.556, 6.72, 14.229], [3.724, 0.316, 20.083], [7.169, 8.302, 19.934], [7.23, 5.741, 22.215], [5.401, 9.116, 16.169], [7.122, 0.3, 19.981], [9.163, 7.798, 18.665], [5.439, 9.323, 19.632], [0.444, 5.505, 19.952], [2.035, 9.569, 19.69], [3.728, 7.175, 23.741], [3.73, 4.37, 23.687], [2.142, 4.354, 19.611], [6.998, 1.38, 18.16], [0.226, 9.616, 23.686], [3.729, 5.744, 22.215], [7.349, 6.753, 18.612], [5.722, 7.946, 17.984], [7.234, 1.928, 23.756], [3.731, 0.496, 22.227], [0.232, 4.371, 23.682], [3.919, 6.662, 18.165], [5.484, 9.583, 21.736], [1.981, 6.863, 21.917], [5.485, 3.079, 23.322], [1.983, 1.611, 21.933], [6.455, 8.596, 12.819], [5.48, 6.857, 21.925], [1.194, 8.2, 18.587], [1.978, 9.586, 21.731], [8.983, 4.336, 21.732], [1.983, 3.082, 23.317], [5.484, 1.608, 21.94], [3.527, 1.68, 18.492], [5.07, 5.857, 13.941], [8.981, 1.611, 21.935], [7.232, 0.494, 22.228], [0.185, 10.403, 20.066], [6.605, 7.733, 15.573], [8.873, 5.46, 17.746], [1.979, 8.327, 23.31], [3.711, 8.236, 19.56], [5.633, 4.08, 19.678], [0.23, 5.746, 22.209], [7.235, 4.369, 23.69], [8.974, 9.586, 21.735], [0.171, 6.496, 18.166], [1.689, 8.972, 16.643], [0.231, 7.175, 23.737], [3.814, 5.555, 19.99], [5.618, 5.384, 18.054], [0.05, 6.572, 14.17], [6.06, 2.292, 13.256], [2.274, 0.036, 17.906], [1.376, 1.765, 13.849], [0.914, 8.513, 13.364], [8.483, 0.793, 15.56], [7.048, 4.725, 15.768], [4.417, 9.045, 14.452], [8.263, 2.357, 16.635], [3.717, 2.021, 12.614], [5.408, 4.105, 16.33], [2.142, 9.852, 14.989], [8.348, 6.651, 13.786], [8.521, 0.074, 17.821], [6.65, 7.049, 13.868], [0.773, 10.394, 13.723], [2.951, 8.519, 13.491], [8.32, 1.671, 13.775], [3.942, 5.31, 16.15], [8.689, 4.229, 16.346], [9.993, 4.627, 15.283]]}, "run_times": ["melt and quench of 2 cells with the learned potential PET-MAD, 64 runs (167 atoms): 2,162 to 5,588 s each on 4 vCPUs (AMD EPYC, Intel Xeon).", "r²SCAN relaxation in VASP, 128 runs (167 atoms): 905 to 18,581 s each on 16 vCPUs (AMD EPYC, Intel Xeon).", "HSE06 single point in VASP, 4 runs (167 atoms): 1,545 to 2,309 s each on 16 vCPUs (AMD EPYC)."]}